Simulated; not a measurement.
{"formula": "MnNiPd2", "space_group": "P4/mmm", "property": "electric field gradients and quadrupole couplings", "method": {"name": "r²SCAN", "program": "our DFT code", "known_error": "In our tests on 74 crystals, none a known magnet or with a U, 83 quadrupole couplings lay typically 10% from the measured ones, but small ones can be far off, and in four salts with nearly degenerate d orbitals Fe's Mössbauer splittings were mostly 1.6 to 3 times too large."}, "notes": ["The gradients are for atoms at rest. Vzz is the tensor's principal value of largest size. A coupling is the size of eQVzz/h, for the isotope's tabulated quadrupole moment Q (Stone, IAEA, INDC(NDS)-0833, 2021).", "The gradient at Pd is what is left of large parts that cancel. In our repeats of gradients over 0.3 × 10²¹ V/m² that passed our other checks, our DFT code's and VASP's sizes differed by over a quarter at 3 of 36 sites of Pd and 12 of 55 of Pt.", "The gradient at Ni is less sure than the known error says. In our repeats of gradients over 0.3 × 10²¹ V/m² that passed our other checks, our DFT code's and VASP's sizes differed by over a quarter at 17 of 48 sites of Ni and 12 of 44 of Ir, against 4% of all others.", "The gradients are those of the magnetic state, whose order, uneven filling of the orbitals or slight distortion can give a site a gradient or an asymmetry that the structure's symmetry forbids. Where it makes a site's atoms differ, the largest is given. An NQR line leaves out the hyperfine field of that order, which would split it.", "The remaining notes are on the crystal's structure and ground state.", "r²SCAN can give a metal moments that are too large, or that the real one lacks, and can choose the wrong order."], "caution": "Some of these results are doubtful; see the notes after them.", "structure": {"cell": {"a": 3.865, "c": 3.672}, "sites": [["Mn", "1a", 0, 0, 0], ["Ni", "1c", 0.5, 0.5, 0], ["Pd", "2e", 0, 0.5, 0.5]], "relaxed_in": "r²SCAN", "starting_structure": "a calculated one from the Alexandria database"}, "values": {"sites": {"Mn": {"Vzz_1e21_V_per_m2": -0.75, "asymmetry": 0.0, "Vzz_axis": "along c", "isotope": "55Mn", "quadrupole_coupling_size_MHz": 5.97, "highest_NQR_line_MHz": 1.79}, "Ni": {"Vzz_1e21_V_per_m2": 2.14, "asymmetry": 0.0, "isotope": "61Ni", "quadrupole_coupling_size_MHz": 8.38, "highest_NQR_line_MHz": 4.19}, "Pd": {"Vzz_1e21_V_per_m2": 2.28, "asymmetry": 0.56, "isotope": "105Pd", "quadrupole_coupling_size_MHz": 36.5, "highest_NQR_line_MHz": 10.4}}}, "ground_state": {"method": "r²SCAN", "program": "our DFT code", "energy_above_hull_meV_per_atom": 65, "magnetic_order": "ferromagnetic"}, "notes_on_the_results": {"notes": ["By Löwdin's projections, Mn's d orbitals hold 5.52 electrons, and dxy + dx²−y² − (dxz + dyz)/2 − dz² is 0.00, with z along the axis of Vzz. These counts move charge from anions to cations, so they compare only between sites with like neighbours, and to about 0.03 electron. A positive imbalance makes Vzz more positive, but uneven p orbitals, which aren't counted, often outweigh it.", "At Ni and Pd, a coarser mesh of k-points may change the gradient by up to a quarter, or by 0.04 × 10²¹ V/m² where it is small."]}, "run_times": {"this_property": ["Our DFT code, r²SCAN single point with electric field gradients, 2 runs (4 atoms, spin-polarised): 45 s (7,128 k-points) and 89 s (18,000 k-points) on 16 vCPUs (AMD EPYC).", "Our DFT code, r²SCAN single point (4 atoms, 3,744 k-points, spin-polarised): 87 s on 4 vCPUs (AMD EPYC).", "Together these used 42 vCPU-minutes."]}}